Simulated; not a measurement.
{"formula": "ZnUSbO6", "space_group": "P-31c", "property": "refractive index and optical absorption", "method": {"name": "r²SCAN+U by independent particles, moved to HSE06's gap, without excitons, local fields, phonons or spin–orbit coupling", "program": "dft", "known_error": "We have no test on magnets, and in our tests on 54 other crystals with direct gaps over 1.2 eV, it missed the refractive index measured below the gap by 3% on average."}, "notes": ["In a magnet one shift for all transitions is crude, and those within an ion's own shell, which colour many such crystals, are missing. With uranium, spin–orbit coupling could lower the edge by anything from almost nothing to about 1.2 eV, and no value from this spectrum is corrected for that. If p, d or f levels of uranium and Sb form a band edge, spin–orbit coupling mixes them, which can brighten a weak or forbidden transition, though not one that parity forbids, and can shrink the spread between polarisations. r²SCAN+U misplaces the f levels of uranium, so the transitions from or to them are unreliable.", "Spin–orbit coupling, which is left out, splits a partly filled f shell, and may change the gap and this spectrum markedly.", "The onsets share the error of HSE06's gap. We have no test on such magnets, and in our tests on four magnetic dioxides of actinides HSE06 missed the measured gap by 0.3 eV on average.", "The remaining notes are on the crystal's structure and ground state.", "The ground state's moments on uranium are the spins alone, without the orbital moments that spin–orbit coupling brings. The real moments on uranium, and their order, may be quite different, or they may vanish.", "In our tests on UO₂, CeO₂ and CeF₃, the gap in r²SCAN+U was about 1 to 3 eV too narrow (against the measured gaps in Chen and Kaltsoyannis, J. Phys. Chem. C 126, 11426, 2022; Lukens et al., Chemical Science, 2023; and Itoh et al., Journal of Luminescence, 2009).", "With spin–orbit coupling a gap in r²SCAN+U is usually too narrow, so it needn't be nearer the real one than the gap without.", "r²SCAN+U can choose the wrong magnetic order, or give one to a crystal that really has none."], "structure": {"cell": {"a": 5.191, "c": 9.507}, "sites": [["Zn", "2c", "1/3", "2/3", 0.25], ["U", "2b", 0, 0, 0], ["Sb", "2d", "2/3", "1/3", 0.25], ["O", "12i", 0.0168, 0.3495, 0.6331]], "relaxed_in": "r²SCAN+U (U = 1 eV on uranium)", "starting_structure": "a calculated one from the Alexandria database"}, "values": {"refractive_index_at_long_wavelengths": 2.06, "electronic_permittivity": 4.26, "refractive_index_at_589_nm": 2.11, "refractive_index_at_589_nm_by_polarisation": {"across c": 2.11, "along c": 2.12}, "birefringence_at_long_wavelengths": 0.0, "birefringence_at_589_nm": 0.003, "abbe_number": 29, "onset_of_direct_absorption_at_1_per_μm_eV": 4.24, "onset_above_band_gap_eV": 0.66, "onset_of_direct_absorption_at_10_per_μm_eV": 4.8, "direct_absorption_at_589_nm_per_μm": 0, "efficiency_of_an_ideal_solar_cell_0.5_μm_thick_by_direct_absorption_percent": 0.0}, "ground_state": {"method": "r²SCAN+U", "program": "dft", "energy_above_hull_meV_per_atom": 13, "magnetic_order": "antiferromagnetic"}, "notes_on_the_results": {"notes": ["Every transition is moved up by 1.30 eV, which makes the least direct gap 3.58 eV, as in HSE06. That is also its band gap.", "The transition across r²SCAN+U's least direct gap, at Γ, is forbidden or nearly so: its Kane energy 2|p|²/m is under 0.01 eV. The first transition at that point whose mean Kane energy is 1 eV or more lies 2.96 eV higher.", "Direct absorption that is under 1 per μm, but can still matter in a thick piece, begins at the least direct gap of 3.58 eV.", "Some polarisation reaches 1 per μm at 4.23 eV, and at 4.46 eV all of them do, a spread of 0.23 eV. By axis, it is first reached at 4.23 eV across c and 4.46 eV along c. In between, the strongest absorption falls back to 1.0 per μm, at 4.43 eV.", "Up to 11 eV, the mean ε₂, smoothed by 0.1 eV, has peaks of 4.3 at 7.0 eV, 3.5 at 8.3 eV and 4.8 at 10.7 eV."]}, "run_times": {"this_property": ["HSE06 single point with band energies, 2 runs (18 atoms, 48 k-points, bands at 2 k-points, spin-polarised): 2.2 to 2.3 min each on 16 vCPUs (Intel Xeon).", "PBEsol+U single point, 2 runs (18 atoms, 12 k-points, spin-polarised): 8 to 11 s each on 4 vCPUs (Intel Xeon).", "PBEsol+U search for the lowest filling of the orbitals (18 atoms, 12 k-points, spin-polarised, light settings): 58 s on 4 vCPUs (Intel Xeon).", "r²SCAN+U single point with independent-particle optics, 2 runs (18 atoms, 196 k-points, spin-polarised): 63 s (1 k-point for the optics, 50 empty bands) and 13 min (74 empty bands, k·p interpolation between the k-points) on 16 vCPUs (Intel Xeon).", "Together these used 5.1 vCPU-hours."]}}